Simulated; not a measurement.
{"formula": "Ca2BiRhO6", "space_group": "P2_1/c", "property": "refractive index and optical absorption", "method": {"name": "r²SCAN by independent particles, moved to HSE06's gap, without excitons, local fields, phonons or spin–orbit coupling", "program": "dft"}, "notes": ["The onsets share the error of HSE06's gap. In our tests on 13 compounds of Ru, Rh or Os without moments, to which it gave under 2.3 eV, HSE06's gap was always wider than the measured one, by 0.35 eV on average."], "caution": "Some of these results are doubtful; see the notes after them.", "structure": {"cell": {"a": 5.52, "b": 5.738, "c": 9.52, "beta": 124.07}, "sites": [["Ca", "4e", 0.2739, 0.0645, 0.7529], ["Bi", "2a", 0, 0, 0], ["Rh", "2d", 0.5, 0, 0.5], ["O", "4e", 0.1412, 0.044, 0.2584], ["O", "4e", 0.2636, 0.6954, 0.0622], ["O", "4e", 0.3731, 0.2032, 0.0596]], "relaxed_in": "r²SCAN", "starting_structure": "a calculated one from the Alexandria database"}, "values": {"refractive_index_at_long_wavelengths": 2.85, "electronic_permittivity": 8.13, "refractive_index_at_589_nm": 4.23, "refractive_index_at_589_nm_by_polarisation": {"along c": 3.99, "along b": 4.29, "perpendicular to the bc plane": 4.41}, "birefringence_at_long_wavelengths": 0.103, "birefringence_at_589_nm": 0.413, "abbe_number": null, "onset_of_direct_absorption_at_1_per_μm_eV": 1.56, "onset_above_band_gap_eV": 0.09, "onset_of_direct_absorption_at_10_per_μm_eV": 1.97, "direct_absorption_at_589_nm_per_μm": 28, "efficiency_of_an_ideal_solar_cell_0.5_μm_thick_by_direct_absorption_percent": 28.0}, "ground_state": {"method": "r²SCAN", "program": "dft", "energy_above_hull_meV_per_atom": 37, "magnetic_order": "none"}, "notes_on_the_results": {"notes": ["The shift to HSE06's gap, of 0.94 eV, is probably set by d or f levels. It would then be false for the other transitions, and this spectrum far from the real one.", "Every transition is moved up by 0.94 eV, which makes the least direct gap 1.47 eV, as in HSE06. That is also its band gap.", "The transition across r²SCAN's least direct gap, at Γ, is forbidden or nearly so: its Kane energy 2|p|²/m is under 0.01 eV. The first transition at that point whose mean Kane energy is 1 eV or more lies 1.98 eV higher.", "The polarisations' onsets lie close together: their spread, from where one reaches 1 per μm to where all do, is 0.02 eV.", "Up to 8 eV, the mean ε₂, smoothed, has peaks of 16 at 2.4 eV, 8.4 at 4.0 eV, 6.1 at 5.7 eV and 4.3 at 7.3 eV.", "Light of 589 nm lies above the direct gap, so the index there is the real part of a complex one, which we haven't tested and which can change fast with the wavelength. The mean index doesn't rise from 656 nm to 486, where it is 3.70 and 2.48, so it has no Abbe number.", "Sunlight (AM1.5G) offers 30.2 mA/cm² above the band gap of 1.47 eV, of which a film 500 nm thick on a mirror, with no reflection at its front, absorbs 26.2. With only the radiative loss of a perfect absorber with that gap, a film's efficiency would be 28.0%. That is as uncertain as the absorption near the edge.", "The shift exceeds the gap that it corrects, so the strength of the absorption near the edge is uncertain. If p, d or f levels of Bi form a band edge, spin–orbit coupling mixes them, which can brighten a weak or forbidden transition, though not one that parity forbids.", "The remaining notes are on the crystal's structure and ground state.", "In our tests on compounds of Rh, Ir, Pd, Pt or Au with oxygen or a halogen, so narrow a gap in r²SCAN was typically 45 to 65% narrower than HSE06's, which may itself be too wide."], "on_the_method": {"known_error": "In our test on pyrite, in which so large a shift was set by d levels, this method put the edge of absorption over 1 eV too high."}}, "run_times": {"this_property": ["HSE06 single point with band energies (20 atoms, 75 k-points, bands at 9 k-points): 1.8 min on 16 vCPUs (AMD EPYC).", "r²SCAN single point with independent-particle optics, 2 runs (20 atoms, 140 k-points): 16 s (1 k-point for the optics, 56 empty bands) and 5.8 min (86 empty bands) on 16 vCPUs (AMD EPYC).", "Together these used 2.1 vCPU-hours."]}}